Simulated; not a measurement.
{"material": "A free film of tetragonal (P4₂/nmc) Hf0.5Zr0.5O2 with (100) faces, 8 layers of cations thick, at its crystal's own lattice, with 1 × (O replaced by NH) on each face of the cell", "series": ["A free film of tetragonal (P4₂/nmc) Hf0.5Zr0.5O2 with (100) faces, 8 layers of cations thick, at its crystal's own lattice, with both faces ended alike. What changes is the ending.", "A free film of a compound in the phase tetragonal (P4₂/nmc) with (100) faces, 8 layers of cations thick, at its crystal's own lattice, with 1 × (O replaced by NH) on each face of the cell. What changes is the compound.", "A free film of Hf0.5Zr0.5O2 with faces that come from the fluorite cube's {110}, 8 layers of cations thick, at its crystal's own lattice, with 1 × (O replaced by NH) on each face of the cell. What changes is the phase and its face.", "A free film of tetragonal (P4₂/nmc) Hf0.5Zr0.5O2 with (100) faces, 8 layers of cations thick, at its crystal's own lattice, with n × (O replaced by NH) on each face of the cell. What changes is the number n."], "method": "Plane-wave PAW DFT in VASP 6.6.1, with static nuclei and a 600 eV cutoff, on a neutral periodic film of Hf8Zr8O30N2H2 with 14 Å of vacuum and a dipole correction. It was cut from the crystal's r²SCAN+rVV10 structure (indexed on a cell of 3.580, 3.580 and 5.181 Å at 90.0°, 90.0° and 90.0°), with a face of 5.181 × 7.160 Å at 90.0°. Hf and Zr fill alternate planes, which cross the film. Energies are on a 2×1 k-mesh that is shifted off Γ. Levels are on a 2×2 one with Γ, which can miss a band's edge, and so are HSE06's energies, as differences from r²SCAN+rVV10's. One-shot HSE06 is HSE06's energy and levels on r²SCAN+rVV10's orbitals, without self-consistency. There is no vibrational energy, substrate or electrode. The learned potential PET-MAD, with an electrostatic term of ours, relaxed 429 arrangements of a face on 1 cut of the crystal, with the inside held, and then 68 whole films. It also relaxed 15 starts made from the forms that like films take at another thickness or strain, in a smaller cell or in a like compound, or from its own with Hf and Zr exchanged, or with one of its own faces on both sides. This film comes from such a start. With steps from PET-MAD, r²SCAN+rVV10 relaxed 9 structures, and this is the lowest that keeps the phase. The others ended -0.06, +0.12, +0.18, +0.22, -0.47, -0.47, -0.48 and -0.49 eV from it. One that only DFT keeps may have little or no barrier against leaving its phase. No larger cell was searched, and no other phase unless this film or a like one fell into it. Every atom was free, with no symmetry. The other functionals' values are single points on that structure and on its crystal's. By our own marks, a film keeps its phase if at most a twentieth of its middle layers' bonds break, as few are new, and as vectors they lie within 0.3 Å of the crystal's on average, and keep 40% of the differences between their lengths. A bond that moves by over 1.2 Å counts as broken.", "known_errors": ["We have no measured energy for this sort of ending.", "The crystals' ionisation energies in HSE06, one-shot or self-consistent, against 9 from photoemission on oxides and GaN: 7% off on average (our mark is 10%), and 3 are too large in size; the changes between them are 71% off (mark 50%), and 24 of 27 go the right way. This missed our marks.", "A search with twice the effort, from another seed, found a lower form, by over 0.02 J/m², in 3 of 34 films with an ending or moved ions that keep their phase. The largest gain was 0.09 J/m², or 8% of their mean surface energy.", "The records give the forms so found, but a film with no such start may have missed as much.", "With hydrogen on the faces, the levels depend on which of several nearly tied arrangements is lowest. In 33 of our first 94 watered films with several forms, those within 0.1 eV of each other differed by over 0.5 eV in the vacuum's step, and by up to 1.9 eV, or 30% of an ionisation energy.", "In PBEsol, Quantum ESPRESSO's energies for each area differ from VASP's by 1.1% on average, in 82 of our bare films.", "On average over the 306 of our bare Hf0.5Zr0.5O2 films that had both, one-shot HSE06 differs from self-consistent HSE06 by 0.2% in the energy for each area, +0.05 eV (+0.6%) in the ionisation energy and +0.13 eV (+2.4%) in the gap."], "doubts": ["Some of these results are doubtful; see the notes after them."], "thickness_at_the_crystal's_density_nm": 1.43, "r²SCAN+rVV10_phase": "Of the 96 bonds that its middle has as cut, it has broken 2, and it has made 0 new. As vectors they lie 0.29 Å from the crystal's, and have 66% of the differences between their lengths. The coordination there is 6.9. So it keeps its phase. It is only metastable, as another film that was found lies 0.49 eV a cell (31 meV per cation) lower in r²SCAN+rVV10, at the same lattice. Of the 96 bonds that that one's middle has as cut, it has broken 12, and it has made 0 new. As vectors they lie 0.38 Å from the crystal's, and have 124% of the differences between their lengths. The coordination there is 6.3. So it has left its phase, as it was cut. Of the compound's crystals that we calculated, each turned and strained to fit, the nearest to its middle is tetragonal (P4₂/nmc), with the atoms a root-mean-square 0.21 Å off, and the next is polar orthorhombic (Pca2₁), at 0.44 Å. That is no close fit.", "energies": {"about": "The film's energy over that of its crystal and the gases, for the area of its two faces, so it's their mean. The cell takes up 2 NH3 and gives off 2 H2O, as free molecules at 0 K.", "surface_energy_J_per_m2": {"r²SCAN+rVV10": 2.228, "r²SCAN": 1.989, "PBEsol": 1.816, "LDA": 2.088, "one-shot HSE06": 1.824, "HSE06": 1.822, "spread_as_percent_of_the_main_value": 18}, "the_compound's_usual_phase": "monoclinic (P2₁/c)", "the_film's_energy_over_that_phase's_crystal_and_the_gases_meV_per_cation": {"r²SCAN+rVV10": 739.2, "r²SCAN": 689.4, "PBEsol": 632.2, "LDA": 688.9, "one-shot HSE06": 653.4, "HSE06": 651.6}, "its_own_crystal's_part_of_that_meV_per_cation": {"r²SCAN+rVV10": 94.5, "r²SCAN": 113.7, "PBEsol": 106.7, "LDA": 84.5, "one-shot HSE06": 125.5, "HSE06": 124.3}, "coverage": "2.70 × (O replaced by NH) per nm²", "energy_of_the_change_from_the_bare_film_eV": {"for": "each (O replaced by NH)", "r²SCAN+rVV10": 0.756, "r²SCAN": 0.795, "PBEsol": 0.616, "LDA": 0.594, "one-shot HSE06": 0.65, "HSE06": 0.646, "methods_agree_on_the_sign": "yes"}}, "r²SCAN+rVV10_stress": {"about": "The film's stress beyond its crystal's, as the mean of its two faces. It's positive where a face would shrink, and x is along the cell's first axis.", "surface_stress_N_per_m": {"xx": 1.69, "yy": 7.97, "xy": 0.05}}, "levels_eV": {"the_top's_vacuum_over_the_bottom's": {"r²SCAN+rVV10": 0.07, "r²SCAN": 0.07, "PBEsol": 0.06, "LDA": 0.06, "HSE06": 0.07}, "about_the_edges": "Against the vacuum beside each face. The film's own edges are its last filled and first empty levels, wherever in the film they lie. The crystal's edges are those of the bulk, placed by the mean potential at the middle layers' cations, so they leave out surface states and confinement.", "the_film's_own_edges": {"r²SCAN+rVV10": {"top": {"ionisation_energy": 5.93, "electron_affinity": 1.97}, "bottom": {"ionisation_energy": 5.86, "electron_affinity": 1.9}, "gap": 3.96}, "one-shot HSE06": {"top": {"ionisation_energy": 6.6, "electron_affinity": 1.52}, "bottom": {"ionisation_energy": 6.53, "electron_affinity": 1.46}, "gap": 5.08}, "HSE06": {"top": {"ionisation_energy": 6.51, "electron_affinity": 1.56}, "bottom": {"ionisation_energy": 6.43, "electron_affinity": 1.48}, "gap": 4.95}}, "the_crystal's_edges": {"r²SCAN+rVV10": {"top": {"ionisation_energy": 6.55, "electron_affinity": 1.74}, "bottom": {"ionisation_energy": 6.48, "electron_affinity": 1.67}, "gap": 4.81}, "one-shot HSE06": {"top": {"ionisation_energy": 7.25, "electron_affinity": 1.24}, "bottom": {"ionisation_energy": 7.18, "electron_affinity": 1.17}, "gap": 6.01}, "HSE06": {"top": {"ionisation_energy": 7.16, "electron_affinity": 1.24}, "bottom": {"ionisation_energy": 7.09, "electron_affinity": 1.17}, "gap": 5.92}}, "change_in_the_crystal's_ionisation_energy_from_the_bare_film_as_the_faces'_mean": {"r²SCAN+rVV10": -0.71, "one-shot HSE06": -0.71, "HSE06": -0.77, "methods_agree_on_the_sign": "yes"}}, "r²SCAN+rVV10_structure": {"about": "Coordinations are Hoppe's effective ones, with their weighted bond lengths. An anion's charge is Bader's, with its hydrogens'. A face's anions are those down to 1.2 Å under its outer layer of cations.", "space_group_within_0.05_A": "P1", "its_cut_leaves_two_like_faces": true, "the_crystal": {"coordination": 6.7, "bond_A": 2.15, "bader_charge_e": 2.68, "anions": ["8 O on 4 cations at 2.22 Å, -1.34 e"]}, "layers_of_cations_from_the_top": {"coordination": [5.5, 6.6, 7.2, 6.7, 7.1, 6.8, 6.7, 5.5], "bond_A": [2.124, 2.155, 2.186, 2.157, 2.168, 2.173, 2.157, 2.121], "bader_charge_e": [2.57, 2.63, 2.67, 2.68, 2.69, 2.66, 2.63, 2.57]}, "spacings_between_them_A": [1.477, 1.921, 1.783, 1.785, 1.809, 1.897, 1.491], "their_changes_from_the_crystal's_percent": [-17.5, 7.3, -0.4, -0.3, 1.0, 6.0, -16.7], "each_face's_anions_and_any_foreign_ones_inside": {"top": ["3 O on 3 cations at 2.15 Å, -1.33 e", "1 OH on 2 cations at 2.29 Å, -0.73 e"], "bottom": ["3 O on 3 cations at 2.15 Å, -1.33 e", "1 OH on 2 cations at 2.27 Å, -0.73 e"], "inside": ["2 N on 4 cations at 2.16 Å, -1.68 e"]}, "cell_A": [[5.181, 0.0, 0.0], [0.0, 7.16, 0.0], [0.0, 0.0, 28.3]], "fractional_positions": {"H": "0.6959 0.9831 0.7528; 0.8036 0.2419 0.2472", "O": "0.8817 0.9870 0.7488; 0.3062 0.5064 0.7281; 0.8351 0.5083 0.7248; 0.3155 0.9958 0.7173; 0.8015 0.7775 0.6633; 0.2950 0.2795 0.6556; 0.3025 0.7218 0.6549; 0.2092 0.0020 0.6016; 0.6994 0.5058 0.6014; 0.7202 0.0000 0.5893; 0.1820 0.4998 0.5831; 0.2820 0.2321 0.5331; 0.7785 0.2709 0.5319; 0.7851 0.7290 0.5312; 0.2779 0.7695 0.5304; 0.2068 0.4952 0.4742; 0.7132 0.9863 0.4705; 0.7129 0.5131 0.4641; 0.2073 0.0126 0.4631; 0.3175 0.7408 0.4156; 0.7807 0.2375 0.4086; 0.2859 0.2644 0.4001; 0.8013 0.7690 0.3987; 0.2079 0.9816 0.3459; 0.2044 0.5277 0.3420; 0.7066 0.0344 0.3338; 0.1811 0.2456 0.2820; 0.6635 0.7586 0.2742; 0.1942 0.7673 0.2714; 0.6167 0.2457 0.2497", "Zr": "0.0597 0.2539 0.7149; 0.5030 0.0069 0.6528; 0.9964 0.7454 0.5927; 0.4930 0.5038 0.5329; 0.9965 0.2581 0.4712; 0.4953 0.9966 0.4067; 0.9312 0.7512 0.3273; 0.4426 0.5067 0.2842", "Hf": "0.0802 0.7443 0.7139; 0.5700 0.4957 0.6716; 0.9928 0.2543 0.5960; 0.4987 0.9998 0.5298; 0.0007 0.7492 0.4653; 0.5136 0.5029 0.4021; 0.0002 0.2587 0.3473; 0.4220 0.0028 0.2851", "N": "0.7932 0.2251 0.6642; 0.7102 0.4766 0.3352"}}, "notes_on_the_results": {"doubts": ["Any faces with which it leaves its phase are passed over, so its faces needn't be those that it has at other thicknesses.", "The bare film that its change counts from is only metastable, 0.30 J/m² over one that has left the phase, in r²SCAN+rVV10.", "No barrier towards the lower film was calculated, so this one may only rest on a shoulder on the way there."]}, "run_times": ["a crystal's r²SCAN+rVV10 relaxation in VASP, with steps from PET-MAD, 6 runs (12 to 24 atoms): 246 to 776 s each on 16 vCPUs (AMD EPYC, Intel Xeon).", "a search of the faces with the learned potential PET-MAD, 5 runs (48 to 50 atoms): 181 to 532 s each on 16 vCPUs (AMD EPYC, Intel Xeon).", "a film's r²SCAN+rVV10 relaxation in VASP, with steps from PET-MAD, 15 runs (48 to 50 atoms): 442 to 2,184 s each on 16 vCPUs (AMD EPYC, Intel Xeon).", "relaxations with the learned potential PET-MAD, 8 runs (48 to 50 atoms): 49 to 115 s each on 8 vCPUs (AMD EPYC, Intel Xeon).", "a film's single points in VASP, in r²SCAN+rVV10, r²SCAN, PBEsol and the LDA, with Bader's charges by critic2, 2 runs (48 to 50 atoms): 577 to 648 s each on 16 vCPUs (AMD EPYC, Intel Xeon).", "a film's one-shot HSE06 single point in VASP, after one in r²SCAN+rVV10, 2 runs (48 to 50 atoms): 612 to 832 s each on 16 vCPUs (AMD EPYC).", "a film's HSE06 single point in VASP, after one in r²SCAN+rVV10, 2 runs (48 to 50 atoms): 4,348 to 4,869 s each on 32 vCPUs (AMD EPYC, Intel Xeon).", "a crystal's single points in VASP, in r²SCAN+rVV10, r²SCAN, PBEsol and the LDA, with Bader's charges by critic2 (12 atoms): 167 s on 8 vCPUs (AMD EPYC).", "a crystal's one-shot HSE06 single point in VASP, after one in r²SCAN+rVV10, 3 runs (12 atoms): 121 to 210 s each on 8 vCPUs (AMD EPYC, Intel Xeon).", "a crystal's HSE06 single point in VASP, after one in r²SCAN+rVV10, 3 runs (12 atoms): 929 to 1,375 s each on 32 vCPUs (AMD EPYC).", "a crystal's single points in VASP, in r²SCAN+rVV10, r²SCAN, PBEsol and the LDA, with Bader's charges by critic2, 2 runs (12 atoms): 173 to 322 s each on 16 vCPUs (AMD EPYC).", "a molecule's r²SCAN+rVV10 relaxation in VASP, and its single points in the other functionals, 2 runs (3 to 4 atoms): 344 to 457 s each on 16 vCPUs (AMD EPYC, Intel Xeon)."]}